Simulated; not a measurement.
{"material": "Au₂Bi on Si(111)", "family": "metallic compounds on silicon and germanium", "design": {"semiconductor": "Si", "face": "(111)", "contact": "Au2Bi"}, "name": "Au₂Bi on Si(111)", "semiconductor": "Si", "semiconductor_face": "(111)", "contact": "Au2Bi", "contact_structure": "relaxed from COD 9013900", "contact_space_group": "Fd-3m", "spin": "none, so any magnetic order is left out", "terminating_element": null, "segregated_element": null, "method": "Periodic cells of alternating semiconductor and contact, each with two interfaces and its own orientation of the contact, which takes the strain. The learned potential PET-MAD chose each cell's endings and arrangement. Our DFT code then relaxed all but the semiconductor's middle in r²SCAN (PAW, 480 eV). A barrier joins r²SCAN's Fermi level to the bulk's HSE06 band edges through the electrostatic potential in that middle, with spin–orbit coupling in the valence edge. It and the interface energy are means of the cell's two interfaces. The interface energy is against the bulk semiconductor and the strained contact, whose strain energy is the learned potential's, at the chemical potentials given, which are in the middle of any range that is left free, and against the pure element for any added atoms. That with no reservoir has each cell at the potentials that favour it least, of those that the two crystals allow. A relaxation has settled once its forces are under 0.12 eV/Å and the next step promises under 0.03 eV, or once they are under 0.35 eV/Å and two steps have gained under 0.03 eV.", "check_against_measurements": {"summary": "This method failed its comparison with measurements on such contacts. Against published barriers of 12 compound contacts on Si and Ge, half of them sputtered nitrides and most with one reading, it was 0.30 eV off (root mean square). The difference between two contacts was 0.36 eV off, which is worse than the 0.26 eV of predicting none, and had the right sign in only 7 of 18 pairs that differ by 0.2 eV or more. Three of the nitrides, including the worst miss, had an amorphous layer at the interface, which the calculation lacks, but it fails without them too. SiGe and interface energies are unchecked. So these values are this method's, and aren't known to be a real contact's.", "properties": {}}, "notes": ["every interface is clean and at 0 K; the search lets the outer 3 to 4 Å of each crystal mix, which for a reactive metal can take up most or all of the contact, as that may be only 11 Å thick", "the search is short and can miss the lowest arrangement, and the barriers have no image lowering or band bending", "the k-mesh is shifted to leave out the zone's centre, so states at a band's very edge aren't sampled; a negative barrier means that the Fermi level lies in the band, and its size is rough", "VASP supplied the band edges' small steps from the k-mesh to the true extrema, and the spin–orbit shift"], "caution": "Some of these results are doubtful; see the notes after them.", "electron_barrier_eV": 0.81, "hole_barrier_eV": 0.31, "hse06_band_gap_eV": 1.12, "interface_energy_J_per_m2": 0.54, "interface_energy_with_no_reservoir_J_per_m2": 0.54, "values_are": "means over the cells", "cells_without_a_result": 0, "barrier_standard_error_eV": 0.08, "barrier_standard_error_is": "from the 0.14 eV by which such a contact's cells usually scatter", "chemical_potentials_against_the_elements_eV": {"Si": 0.0, "Au": 0.02, "Bi": 0.02}, "cells": [{"contact_face": "(111)", "contact_strains_percent": [1.7, 1.7], "area_angstrom2": 115.3, "formula": "Au54Bi24Si144", "electron_barrier_eV": 0.81, "hole_barrier_eV": 0.3, "interface_energy_J_per_m2": 0.5, "k_mesh": [4, 4, 1], "largest_force_eV_per_angstrom": 0.074, "relaxation_settled": true, "thickest_mixed_layer_angstrom": 0.0, "contact_atoms": 78, "contact_atoms_over_3.6_angstrom_from_the_semiconductors": 54, "structure_from_the_learned_potential": {"lattice_angstrom": [[11.539, 0.0, 0.0], [-5.77, 9.993, 0.0], [2.953, -2.133, 40.541]], "species": ["Bi", "Bi", "Bi", "Bi", "Au", "Au", "Au", "Au", "Bi", "Bi", "Bi", "Bi", "Au", "Au", "Au", "Au", "Au", "Au", "Au", "Au", "Au", "Au", "Au", "Au", "Si", "Si", "Si", "Si", "Si", "Si", "Si", "Si", "Si", "Si", "Si", "Si", "Si", "Si", "Si", "Si", "Si", "Si", "Si", "Si", "Si", "Si", "Si", "Si", "Si", "Si", "Si", "Si", "Si", "Si", "Si", "Si", "Si", "Si", "Si", "Si", "Si", "Si", "Si", "Si", "Si", "Si", "Si", "Si", "Si", "Si", "Si", "Si", "Si", "Si", "Si", "Si", "Si", "Si", "Si", "Si", "Si", "Si", "Si", "Si", "Si", "Si", "Si", "Si", "Si", "Si", "Si", "Si", "Si", "Si", "Si", "Si", "Si", "Si", "Si", "Si", "Si", "Si", "Si", "Si", "Si", "Si", "Si", "Si", "Si", "Si", "Si", "Si", "Si", "Si", "Si", "Si", "Si", "Si", "Si", "Si", "Si", "Si", "Si", "Si", "Si", "Si", "Si", "Si", "Si", "Si", "Si", "Si", "Si", "Si", "Si", "Si", "Si", "Si", "Si", "Si", "Si", "Si", "Si", "Si", "Si", "Si", "Si", "Si", "Si", "Si", "Si", "Si", "Si", "Si", "Si", "Si", "Si", "Si", "Si", "Si", "Si", "Si", "Si", "Si", "Si", "Si", "Si", "Si", "Au", "Au", "Au", "Au", "Au", "Au", "Au", "Bi", "Bi", "Bi", "Bi", "Au", "Au", "Au", "Bi", "Bi", "Bi", "Au", "Au", "Au", "Au", "Au", "Au", "Au", "Au", "Au", "Au", "Au", "Au", "Bi", "Bi", "Bi", "Bi", "Bi", "Au", "Au", "Au", "Au", "Bi", "Bi", "Bi", "Bi", "Au", "Au", "Au", "Au", "Au", "Au", "Au", "Au", "Au", "Au", "Au", "Au"], "cartesian_positions_angstrom": [[-0.108, 8.622, -16.699], [2.962, 3.967, -16.402], [5.558, 8.413, -16.318], [8.124, 3.838, -16.511], [-3.469, 6.861, -16.025], [5.654, 1.914, -16.036], [2.572, 7.145, -16.026], [0.101, 1.383, -16.053], [2.821, 0.414, -15.585], [-0.202, 5.346, -15.356], [8.461, 0.433, -15.605], [5.651, 5.424, -14.045], [3.994, 2.711, -13.817], [-4.32, 8.306, -13.71], [3.978, 8.174, -13.777], [2.439, 5.377, -13.784], [7.204, 2.656, -13.76], [-2.766, 5.379, -13.71], [1.17, 7.937, -13.63], [5.558, 0.334, -13.646], [-1.579, 7.925, -14.174], [-1.565, 2.862, -14.302], [-0.372, 0.497, -13.301], [1.152, 2.832, -13.596], [0.064, 8.911, -11.543], [3.871, 2.258, -11.443], [-3.86, 8.841, -11.418], [1.974, 5.554, -11.422], [3.899, 8.897, -11.439], [7.67, 2.258, -11.443], [-1.962, 5.536, -11.456], [5.779, 5.554, -11.334], [0.018, 2.216, -11.424], [-0.001, 6.659, -10.727], [1.965, 10.018, -10.658], [-1.911, 9.992, -10.727], [3.865, 6.684, -10.585], [5.775, 3.339, -10.559], [7.706, 6.648, -10.563], [9.618, 3.328, -10.64], [5.811, 9.992, -10.565], [1.946, 3.336, -10.611], [-1.91, 9.986, -8.323], [0.003, 6.672, -8.324], [1.933, 9.994, -8.278], [3.85, 6.675, -8.234], [5.769, 3.329, -8.215], [-3.842, 6.661, -8.219], [-1.908, 3.329, -8.268], [-5.762, 9.999, -8.209], [1.924, 3.331, -8.244], [1.916, 7.775, -7.47], [-1.909, 7.775, -7.473], [5.772, 1.097, -7.464], [9.615, 1.116, -7.458], [0.003, 4.458, -7.472], [1.947, 1.108, -7.465], [7.708, 4.434, -7.456], [3.843, 4.449, -7.457], [5.774, 7.773, -7.446], [7.693, 4.442, -5.104], [5.77, 7.773, -5.104], [9.616, 1.11, -5.104], [0.0, 4.442, -5.104], [-1.923, 7.773, -5.104], [1.923, 1.11, -5.104], [3.846, 4.442, -5.104], [1.923, 7.773, -5.104], [5.77, 1.11, -5.104], [-1.923, 5.552, -4.318], [-3.846, 8.883, -4.318], [0.0, 2.221, -4.318], [1.923, 5.552, -4.318], [0.0, 8.883, -4.318], [3.846, 2.221, -4.318], [5.77, 5.552, -4.318], [3.846, 8.883, -4.318], [7.693, 2.221, -4.318], [-1.923, 5.552, -1.963], [-3.846, 8.883, -1.963], [0.0, 2.221, -1.963], [1.923, 5.552, -1.963], [0.0, 8.883, -1.963], [3.846, 2.221, -1.963], [5.77, 5.552, -1.963], [3.846, 8.883, -1.963], [7.693, 2.221, -1.963], [0.0, 6.662, -1.178], [-1.923, 9.993, -1.178], [1.923, 3.331, -1.178], [3.846, 6.662, -1.178], [1.923, 9.993, -1.178], [5.77, 3.331, -1.178], [-3.846, 6.662, -1.178], [0.0, 0.0, -1.178], [-1.923, 3.331, -1.178], [0.0, 6.662, 1.178], [-1.923, 9.993, 1.178], [1.923, 3.331, 1.178], [3.846, 6.662, 1.178], [1.923, 9.993, 1.178], [5.77, 3.331, 1.178], [-3.846, 6.662, 1.178], [5.77, 9.993, 1.178], [-1.923, 3.331, 1.178], [1.923, 7.773, 1.963], [5.77, 1.11, 1.963], [3.846, 4.442, 1.963], [5.77, 7.773, 1.963], [9.616, 1.11, 1.963], [7.693, 4.442, 1.963], [-1.923, 7.773, 1.963], [1.923, 1.11, 1.963], [0.0, 4.442, 1.963], [1.923, 7.773, 4.318], [5.77, 1.11, 4.318], [3.846, 4.442, 4.318], [5.77, 7.773, 4.318], [9.616, 1.11, 4.318], [7.693, 4.442, 4.318], [-1.923, 7.773, 4.318], [1.923, 1.11, 4.318], [0.0, 4.442, 4.318], [3.846, 8.883, 5.104], [7.693, 2.221, 5.104], [5.77, 5.552, 5.104], [-3.846, 8.883, 5.104], [0.0, 2.221, 5.104], [-1.923, 5.552, 5.104], [0.0, 8.883, 5.104], [3.846, 2.221, 5.104], [1.923, 5.552, 5.104], [-0.014, 2.207, 7.442], [-0.014, 8.89, 7.457], [-1.942, 5.552, 7.464], [1.93, 5.559, 7.464], [7.672, 2.218, 7.463], [3.848, 2.22, 7.461], [-3.835, 8.871, 7.468], [3.833, 8.868, 7.464], [5.751, 5.566, 7.494], [-0.002, 6.665, 8.21], [-1.935, 3.319, 8.207], [1.911, 3.324, 8.198], [-5.768, 9.974, 8.204], [3.846, 0.012, 8.286], [1.905, 9.981, 8.247], [7.679, 6.657, 8.312], [5.758, 3.34, 8.269], [3.832, 6.675, 8.35], [-0.01, 6.664, 10.556], [9.623, 3.292, 10.549], [1.893, 3.322, 10.548], [3.858, 0.024, 10.672], [0.018, -0.028, 10.545], [7.698, -0.007, 10.621], [7.67, 6.655, 10.711], [5.78, 3.346, 10.646], [3.822, 6.698, 10.785], [-1.909, 7.771, 11.376], [3.806, 4.409, 11.405], [7.742, 4.394, 11.432], [-0.023, 4.442, 11.342], [9.647, 1.082, 11.36], [1.83, 7.753, 11.567], [1.897, 1.118, 11.39], [5.781, 7.818, 11.552], [5.778, 1.141, 11.483], [-5.684, 8.629, 13.838], [1.318, 9.795, 13.255], [1.402, 7.134, 13.964], [9.922, 0.952, 13.703], [1.453, 1.176, 13.721], [-0.078, 4.55, 13.691], [5.792, 2.202, 13.765], [3.212, 3.81, 14.01], [-1.551, 7.538, 14.067], [8.267, 3.862, 14.062], [4.01, 6.809, 15.176], [7.399, 6.456, 14.621], [-0.138, 2.373, 15.585], [5.642, 4.339, 15.597], [7.899, 0.419, 15.932], [3.866, 0.547, 15.241], [0.186, 5.199, 16.392], [4.202, 2.464, 17.41], [1.367, 7.782, 17.026], [-1.557, 2.085, 17.949], [-3.984, 8.875, 16.263], [2.775, 5.012, 17.538], [5.634, 0.067, 17.903], [-2.084, 4.845, 18.134], [-0.803, -0.187, 16.299], [1.383, 2.428, 17.855], [-1.532, 7.591, 17.596], [7.14, 2.787, 17.452], [4.093, 7.685, 17.914], [7.144, 6.343, 17.615], [0.295, 4.904, 19.9], [2.672, -0.186, 18.952], [5.113, 4.588, 19.185], [8.538, -0.041, 19.446], [2.74, 2.769, 20.225], [0.175, 7.947, 19.824], [8.232, 3.155, 19.966], [5.995, 8.359, 19.863], [-3.102, 6.584, 20.767], [-0.01, 1.458, 20.479], [2.99, 6.764, 20.472], [5.566, 1.396, 20.593], [1.414, 3.935, 22.557], [-1.693, 8.989, 21.802], [7.137, 4.084, 22.371], [4.15, 9.033, 22.074], [-0.135, 6.567, 22.376], [3.122, 1.5, 22.77], [5.763, 6.612, 22.15], [8.464, 1.55, 22.274], [-1.56, 3.991, 22.02], [-4.546, 9.316, 22.372], [4.25, 4.14, 22.128], [1.2, 9.071, 22.26]]}, "structure_relaxed_in_r2scan": {"lattice_angstrom": [[11.539, 0.0, 0.0], [-5.77, 9.993, 0.0], [3.095, -2.165, 40.462]], "species": ["Bi", "Bi", "Bi", "Bi", "Au", "Au", "Au", "Au", "Bi", "Bi", "Bi", "Bi", "Au", "Au", "Au", "Au", "Au", "Au", "Au", "Au", "Au", "Au", "Au", "Au", "Si", "Si", "Si", "Si", "Si", "Si", "Si", "Si", "Si", "Si", "Si", "Si", "Si", "Si", "Si", "Si", "Si", "Si", "Si", "Si", "Si", "Si", "Si", "Si", "Si", "Si", "Si", "Si", "Si", "Si", "Si", "Si", "Si", "Si", "Si", "Si", "Si", "Si", "Si", "Si", "Si", "Si", "Si", "Si", "Si", "Si", "Si", "Si", "Si", "Si", "Si", "Si", "Si", "Si", "Si", "Si", "Si", "Si", "Si", "Si", "Si", "Si", "Si", "Si", "Si", "Si", "Si", "Si", "Si", "Si", "Si", "Si", "Si", "Si", "Si", "Si", "Si", "Si", "Si", "Si", "Si", "Si", "Si", "Si", "Si", "Si", "Si", "Si", "Si", "Si", "Si", "Si", "Si", "Si", "Si", "Si", "Si", "Si", "Si", "Si", "Si", "Si", "Si", "Si", "Si", "Si", "Si", "Si", "Si", "Si", "Si", "Si", "Si", "Si", "Si", "Si", "Si", "Si", "Si", "Si", "Si", "Si", "Si", "Si", "Si", "Si", "Si", "Si", "Si", "Si", "Si", "Si", "Si", "Si", "Si", "Si", "Si", "Si", "Si", "Si", "Si", "Si", "Si", "Si", "Au", "Au", "Au", "Au", "Au", "Au", "Au", "Bi", "Bi", "Bi", "Bi", "Au", "Au", "Au", "Bi", "Bi", "Bi", "Au", "Au", "Au", "Au", "Au", "Au", "Au", "Au", "Au", "Au", "Au", "Au", "Bi", "Bi", "Bi", "Bi", "Bi", "Au", "Au", "Au", "Au", "Bi", "Bi", "Bi", "Bi", "Au", "Au", "Au", "Au", "Au", "Au", "Au", "Au", "Au", "Au", "Au", "Au"], "cartesian_positions_angstrom": [[-0.079, 8.644, -16.826], [2.931, 3.982, -16.408], [5.546, 8.506, -16.379], [8.218, 3.704, -16.54], [-3.594, 6.786, -15.968], [5.664, 2.117, -16.008], [2.68, 7.058, -15.933], [0.06, 1.464, -16.031], [2.751, 0.422, -15.459], [-0.223, 5.331, -15.385], [8.2, 0.317, -15.529], [5.681, 5.453, -14.07], [3.971, 2.699, -13.778], [-4.326, 8.31, -13.691], [3.941, 8.261, -13.744], [2.386, 5.364, -13.738], [7.203, 2.622, -13.726], [-2.725, 5.398, -13.681], [1.124, 7.897, -13.638], [5.527, 0.326, -13.675], [-1.599, 7.925, -14.271], [-1.584, 2.889, -14.212], [-0.353, 0.524, -13.285], [1.158, 2.859, -13.515], [0.072, 8.91, -11.547], [3.869, 2.24, -11.407], [-3.852, 8.839, -11.391], [1.962, 5.533, -11.386], [3.9, 8.898, -11.4], [7.696, 2.27, -11.414], [-1.947, 5.548, -11.416], [5.785, 5.545, -11.332], [0.023, 2.212, -11.35], [0.007, 6.675, -10.718], [1.958, 10.023, -10.672], [-1.895, 9.975, -10.723], [3.865, 6.672, -10.589], [5.78, 3.331, -10.562], [7.704, 6.645, -10.553], [9.629, 3.341, -10.62], [5.814, 9.976, -10.545], [1.959, 3.33, -10.568], [-1.914, 9.979, -8.315], [-0.004, 6.664, -8.313], [1.933, 9.996, -8.288], [3.846, 6.669, -8.233], [5.766, 3.325, -8.218], [-3.844, 6.654, -8.21], [-1.908, 3.327, -8.253], [-5.763, 10.002, -8.186], [1.919, 3.322, -8.209], [1.911, 7.776, -7.479], [-1.913, 7.772, -7.474], [5.769, 1.094, -7.476], [9.61, 1.115, -7.458], [-0.002, 4.454, -7.466], [1.95, 1.1, -7.46], [7.7, 4.429, -7.454], [3.847, 4.446, -7.453], [5.77, 7.768, -7.448], [7.693, 4.442, -5.104], [5.77, 7.773, -5.104], [9.616, 1.11, -5.104], [0.0, 4.442, -5.104], [-1.923, 7.773, -5.104], [1.923, 1.11, -5.104], [3.846, 4.442, -5.104], [1.923, 7.773, -5.104], [5.77, 1.11, -5.104], [-1.923, 5.552, -4.318], [-3.846, 8.883, -4.318], [0.0, 2.221, -4.318], [1.923, 5.552, -4.318], [0.0, 8.883, -4.318], [3.846, 2.221, -4.318], [5.77, 5.552, -4.318], [3.846, 8.883, -4.318], [7.693, 2.221, -4.318], [-1.923, 5.552, -1.963], [-3.846, 8.883, -1.963], [0.0, 2.221, -1.963], [1.923, 5.552, -1.963], [0.0, 8.883, -1.963], [3.846, 2.221, -1.963], [5.77, 5.552, -1.963], [3.846, 8.883, -1.963], [7.693, 2.221, -1.963], [0.0, 6.662, -1.178], [-1.923, 9.993, -1.178], [1.923, 3.331, -1.178], [3.846, 6.662, -1.178], [1.923, 9.993, -1.178], [5.77, 3.331, -1.178], [-3.846, 6.662, -1.178], [0.0, 0.0, -1.178], [-1.923, 3.331, -1.178], [0.0, 6.662, 1.178], [-1.923, 9.993, 1.178], [1.923, 3.331, 1.178], [3.846, 6.662, 1.178], [1.923, 9.993, 1.178], [5.77, 3.331, 1.178], [-3.846, 6.662, 1.178], [5.77, 9.993, 1.178], [-1.923, 3.331, 1.178], [1.923, 7.773, 1.963], [5.77, 1.11, 1.963], [3.846, 4.442, 1.963], [5.77, 7.773, 1.963], [9.616, 1.11, 1.963], [7.693, 4.442, 1.963], [-1.923, 7.773, 1.963], [1.923, 1.11, 1.963], [0.0, 4.442, 1.963], [1.923, 7.773, 4.318], [5.77, 1.11, 4.318], [3.846, 4.442, 4.318], [5.77, 7.773, 4.318], [9.616, 1.11, 4.318], [7.693, 4.442, 4.318], [-1.923, 7.773, 4.318], [1.923, 1.11, 4.318], [0.0, 4.442, 4.318], [3.846, 8.883, 5.104], [7.693, 2.221, 5.104], [5.77, 5.552, 5.104], [-3.846, 8.883, 5.104], [0.0, 2.221, 5.104], [-1.923, 5.552, 5.104], [0.0, 8.883, 5.104], [3.846, 2.221, 5.104], [1.923, 5.552, 5.104], [-0.006, 2.214, 7.442], [-0.024, 8.885, 7.455], [-1.942, 5.56, 7.465], [1.932, 5.568, 7.468], [7.683, 2.224, 7.462], [3.848, 2.222, 7.466], [-3.836, 8.872, 7.471], [3.839, 8.863, 7.467], [5.75, 5.57, 7.489], [-0.006, 6.667, 8.225], [-1.923, 3.33, 8.214], [1.911, 3.335, 8.201], [-5.772, 9.981, 8.202], [3.843, 0.009, 8.289], [1.905, 9.982, 8.21], [7.675, 6.66, 8.305], [5.767, 3.342, 8.256], [3.834, 6.672, 8.356], [-0.02, 6.671, 10.569], [9.633, 3.337, 10.556], [1.9, 3.35, 10.538], [3.839, 0.025, 10.678], [0.007, -0.008, 10.542], [7.704, 0.004, 10.58], [7.671, 6.671, 10.697], [5.778, 3.362, 10.624], [3.828, 6.703, 10.786], [-1.917, 7.772, 11.4], [3.814, 4.419, 11.388], [7.731, 4.418, 11.41], [-0.006, 4.458, 11.365], [9.64, 1.115, 11.32], [1.836, 7.77, 11.514], [1.883, 1.142, 11.349], [5.782, 7.837, 11.521], [5.773, 1.152, 11.408], [-5.656, 8.69, 13.787], [1.361, 9.795, 13.149], [1.378, 7.164, 13.912], [9.834, 0.955, 13.67], [1.692, 1.081, 13.702], [-0.019, 4.638, 13.742], [5.724, 2.128, 13.722], [3.161, 3.687, 13.956], [-1.678, 7.313, 14.074], [8.247, 3.814, 14.064], [3.989, 6.729, 15.086], [7.142, 6.352, 14.428], [-0.115, 2.348, 15.457], [5.544, 4.242, 15.579], [7.682, 0.412, 15.91], [4.099, 0.33, 15.359], [0.235, 5.109, 16.521], [4.368, 2.395, 17.568], [1.342, 7.7, 16.868], [-1.54, 2.129, 17.879], [-4.278, 9.892, 16.226], [3.028, 4.896, 17.474], [5.625, -0.096, 17.967], [-2.353, 4.863, 17.846], [-1.18, -0.222, 16.21], [1.441, 2.438, 17.762], [-1.523, 7.451, 17.791], [7.258, 2.878, 17.3], [4.088, 7.566, 17.855], [7.177, 7.172, 17.27], [0.28, 4.862, 19.922], [2.811, -0.151, 18.998], [5.612, 4.623, 19.013], [8.618, -0.165, 19.304], [2.799, 3.045, 20.089], [0.348, 7.922, 19.922], [8.302, 3.184, 19.897], [6.052, 8.268, 19.821], [-3.148, 6.575, 20.71], [-0.065, 1.454, 20.329], [3.008, 6.544, 20.359], [5.482, 1.485, 20.601], [1.463, 3.936, 22.549], [-1.675, 8.946, 21.734], [7.242, 4.036, 22.312], [4.178, 8.999, 21.902], [-0.207, 6.543, 22.426], [3.097, 1.479, 22.584], [5.843, 6.601, 22.22], [8.478, 1.46, 22.096], [-1.478, 3.839, 22.009], [-4.564, 9.317, 22.402], [4.358, 4.111, 22.122], [1.29, 8.976, 22.399]]}}, {"contact_face": "(111)", "contact_strains_percent": [3.5, 3.5], "area_angstrom2": 89.7, "formula": "Au44Bi18Si113", "electron_barrier_eV": 0.82, "hole_barrier_eV": 0.3, "interface_energy_J_per_m2": 0.54, "rough_electron_barriers_at_the_semiconductors_upper_and_lower_faces_from_the_field_in_its_middle_eV": [0.89, 0.75], "k_mesh": [4, 4, 1], "largest_force_eV_per_angstrom": 0.061, "relaxation_settled": true, "thickest_mixed_layer_angstrom": 0.0, "contact_atoms": 62, "contact_atoms_over_3.6_angstrom_from_the_semiconductors": 43, "structure_from_the_learned_potential": {"lattice_angstrom": [[-1.923, 9.993, 0.0], [-7.693, -6.662, 0.0], [2.116, 4.929, 40.966]], "species": ["Bi", "Bi", "Bi", "Au", "Au", "Au", "Bi", "Bi", "Bi", "Au", "Au", "Au", "Au", "Au", "Au", "Au", "Au", "Au", "Si", "Si", "Si", "Si", "Si", "Si", "Si", "Si", "Si", "Si", "Si", "Si", "Si", "Si", "Si", "Si", "Si", "Si", "Si", "Si", "Si", "Si", "Si", "Si", "Si", "Si", "Si", "Si", "Si", "Si", "Si", "Si", "Si", "Si", "Si", "Si", "Si", "Si", "Si", "Si", "Si", "Si", "Si", "Si", "Si", "Si", "Si", "Si", "Si", "Si", "Si", "Si", "Si", "Si", "Si", "Si", "Si", "Si", "Si", "Si", "Si", "Si", "Si", "Si", "Si", "Si", "Si", "Si", "Si", "Si", "Si", "Si", "Si", "Si", "Si", "Si", "Si", "Si", "Si", "Si", "Si", "Si", "Si", "Si", "Si", "Si", "Si", "Si", "Si", "Si", "Si", "Si", "Si", "Si", "Si", "Si", "Si", "Si", "Si", "Si", "Si", "Si", "Si", "Si", "Si", "Si", "Si", "Si", "Si", "Si", "Si", "Si", "Au", "Au", "Au", "Au", "Si", "Au", "Au", "Au", "Bi", "Au", "Au", "Bi", "Bi", "Au", "Au", "Bi", "Au", "Au", "Au", "Au", "Au", "Au", "Au", "Au", "Au", "Bi", "Bi", "Bi", "Bi", "Bi", "Au", "Au", "Au", "Bi", "Bi", "Bi", "Au", "Au", "Au", "Au", "Au", "Au", "Au", "Au", "Au"], "cartesian_positions_angstrom": [[-7.25, -2.967, -16.059], [-3.074, 7.446, -16.151], [-5.566, 1.891, -16.379], [-2.078, 1.058, -16.019], [-7.84, -0.009, -16.097], [-6.425, 5.494, -15.898], [-3.044, 4.096, -15.48], [-8.682, 3.477, -15.758], [-4.262, -1.197, -15.479], [-1.928, -0.773, -13.746], [-3.507, 1.772, -13.709], [-0.578, 1.847, -13.776], [-7.494, 1.661, -13.767], [-6.555, -1.129, -13.736], [-1.772, 6.107, -13.773], [-4.733, 6.464, -13.661], [-5.562, 3.731, -13.793], [-5.635, -4.059, -13.326], [-1.915, -1.09, -11.398], [-7.658, -4.458, -11.462], [-3.826, 2.227, -11.406], [-5.752, 5.568, -11.481], [-5.824, -1.09, -11.444], [-7.659, 2.184, -11.444], [-1.884, 5.607, -11.438], [-3.869, -0.006, -10.64], [-9.573, 3.322, -10.638], [-1.891, 3.368, -10.675], [-3.822, 6.678, -10.633], [-5.76, 3.34, -10.651], [-5.757, -3.301, -10.629], [-7.685, 0.012, -10.522], [-3.849, -0.0, -8.266], [-9.597, 3.327, -8.266], [-1.912, 3.337, -8.287], [-5.759, 3.341, -8.267], [-3.853, 6.663, -8.256], [-5.76, -3.337, -8.247], [-7.69, 0.005, -8.191], [-1.912, 1.111, -7.481], [-7.684, 4.439, -7.46], [-3.845, -2.217, -7.459], [-3.836, 4.444, -7.468], [-1.931, 7.776, -7.454], [-5.759, 1.121, -7.457], [-7.687, -2.229, -7.457], [-7.693, -2.221, -5.104], [-1.923, 7.773, -5.104], [-5.77, 1.11, -5.104], [-7.693, 4.442, -5.104], [-1.923, 1.11, -5.104], [-3.846, 4.442, -5.104], [-3.846, -2.221, -5.104], [-5.77, -1.11, -4.318], [-7.693, 2.221, -4.318], [-3.846, 2.221, -4.318], [-5.77, 5.552, -4.318], [-7.693, -4.442, -4.318], [-1.923, 5.552, -4.318], [-1.923, -1.11, -4.318], [-5.77, -1.11, -1.963], [-7.693, 2.221, -1.963], [-3.846, 2.221, -1.963], [-5.77, 5.552, -1.963], [-7.693, -4.442, -1.963], [-1.923, 5.552, -1.963], [-1.923, -1.11, -1.963], [-3.846, 0.0, -1.178], [-5.77, 3.331, -1.178], [-1.923, 3.331, -1.178], [-3.846, 6.662, -1.178], [-5.77, -3.331, -1.178], [-7.693, 0.0, -1.178], [-1.923, 9.993, -1.178], [-3.846, 0.0, 1.178], [-5.77, 3.331, 1.178], [-1.923, 3.331, 1.178], [-3.846, 6.662, 1.178], [-5.77, -3.331, 1.178], [-7.693, 0.0, 1.178], [-1.923, 9.993, 1.178], [-1.923, 1.11, 1.963], [-3.846, 4.442, 1.963], [-7.693, -2.221, 1.963], [-1.923, 7.773, 1.963], [-3.846, -2.221, 1.963], [-5.77, 1.11, 1.963], [-7.693, 4.442, 1.963], [-1.923, 1.11, 4.318], [-3.846, 4.442, 4.318], [-7.693, -2.221, 4.318], [-1.923, 7.773, 4.318], [-3.846, -2.221, 4.318], [-5.77, 1.11, 4.318], [-7.693, 4.442, 4.318], [-7.693, -4.442, 5.104], [-1.923, 5.552, 5.104], [-5.77, -1.11, 5.104], [-7.693, 2.221, 5.104], [-1.923, -1.11, 5.104], [-3.846, 2.221, 5.104], [-5.77, 5.552, 5.104], [-5.777, 5.548, 7.453], [-1.941, 5.546, 7.449], [-7.703, 2.232, 7.454], [-1.918, -1.091, 7.468], [-5.765, -1.132, 7.466], [-7.705, -4.452, 7.484], [-3.848, 2.219, 7.469], [-3.859, 6.676, 8.215], [-7.703, 0.0, 8.174], [-5.77, -3.358, 8.276], [-5.772, 3.33, 8.247], [-9.61, 3.327, 8.322], [-3.854, -0.002, 8.273], [-1.932, 3.336, 8.286], [-3.858, 6.69, 10.562], [-7.711, 0.034, 10.502], [-5.744, -3.386, 10.654], [-5.776, 3.33, 10.608], [0.013, -0.019, 10.724], [-3.865, 0.011, 10.651], [-1.926, 3.344, 10.671], [-7.659, -2.166, 11.322], [-3.874, 4.492, 11.37], [-3.833, -2.208, 11.458], [-5.822, 1.11, 11.393], [-1.935, 7.71, 11.461], [-7.651, 4.385, 11.556], [-1.935, 1.114, 11.468], [-4.189, 8.384, 13.72], [-7.091, 3.858, 13.88], [-1.735, 6.986, 13.768], [-4.806, -2.77, 13.674], [-7.196, -1.836, 13.631], [-6.514, 0.666, 13.645], [-7.123, -4.219, 14.42], [-1.982, 1.25, 13.844], [-4.327, 5.177, 14.001], [-4.521, 2.41, 14.605], [-1.731, 4.048, 14.436], [-9.484, 2.854, 15.248], [-4.386, -0.416, 15.394], [-6.896, 5.986, 16.238], [-7.594, -0.682, 15.839], [-2.122, 1.855, 16.659], [-2.345, 10.072, 18.083], [-3.698, 3.874, 17.956], [-5.79, -1.674, 17.76], [-6.404, 3.181, 16.509], [-0.878, 4.16, 17.832], [-3.303, -0.376, 18.093], [-6.5, -4.308, 18.521], [-2.633, 6.113, 16.489], [-5.325, 1.422, 18.5], [-4.854, 6.779, 18.23], [-8.227, 1.264, 18.12], [-2.096, 0.68, 20.505], [-6.159, 4.046, 19.372], [-7.548, -1.039, 20.044], [-8.968, 2.689, 20.578], [-2.277, 3.738, 20.378], [-4.483, -1.621, 20.366], [-5.271, 1.439, 21.583], [-7.033, -4.138, 21.34], [-3.236, 6.9, 21.127], [-2.9, -1.127, 22.723], [-7.067, 3.616, 22.576], [-1.458, 4.964, 22.786], [-0.322, 0.166, 23.135], [-4.342, 4.385, 22.258], [-6.106, -1.288, 22.66], [-2.573, 2.281, 22.979], [-4.356, -3.587, 22.424], [-8.144, 0.964, 22.628]]}, "structure_relaxed_in_r2scan": {"lattice_angstrom": [[-1.923, 9.993, 0.0], [-7.693, -6.662, 0.0], [2.151, 4.909, 40.924]], "species": ["Bi", "Bi", "Bi", "Au", "Au", "Au", "Bi", "Bi", "Bi", "Au", "Au", "Au", "Au", "Au", "Au", "Au", "Au", "Au", "Si", "Si", "Si", "Si", "Si", "Si", "Si", "Si", "Si", "Si", "Si", "Si", "Si", "Si", "Si", "Si", "Si", "Si", "Si", "Si", "Si", "Si", "Si", "Si", "Si", "Si", "Si", "Si", "Si", "Si", "Si", "Si", "Si", "Si", "Si", "Si", "Si", "Si", "Si", "Si", "Si", "Si", "Si", "Si", "Si", "Si", "Si", "Si", "Si", "Si", "Si", "Si", "Si", "Si", "Si", "Si", "Si", "Si", "Si", "Si", "Si", "Si", "Si", "Si", "Si", "Si", "Si", "Si", "Si", "Si", "Si", "Si", "Si", "Si", "Si", "Si", "Si", "Si", "Si", "Si", "Si", "Si", "Si", "Si", "Si", "Si", "Si", "Si", "Si", "Si", "Si", "Si", "Si", "Si", "Si", "Si", "Si", "Si", "Si", "Si", "Si", "Si", "Si", "Si", "Si", "Si", "Si", "Si", "Si", "Si", "Si", "Si", "Au", "Au", "Au", "Au", "Si", "Au", "Au", "Au", "Bi", "Au", "Au", "Bi", "Bi", "Au", "Au", "Bi", "Au", "Au", "Au", "Au", "Au", "Au", "Au", "Au", "Au", "Bi", "Bi", "Bi", "Bi", "Bi", "Au", "Au", "Au", "Bi", "Bi", "Bi", "Au", "Au", "Au", "Au", "Au", "Au", "Au", "Au", "Au"], "cartesian_positions_angstrom": [[-7.184, -3.036, -16.169], [-3.138, 7.444, -16.104], [-5.596, 1.99, -16.278], [-2.016, 1.003, -15.993], [-7.829, -0.064, -16.028], [-6.436, 5.485, -15.919], [-2.963, 4.15, -15.486], [-8.691, 3.482, -15.556], [-4.396, -0.984, -15.299], [-1.943, -0.75, -13.741], [-3.514, 1.822, -13.728], [-0.619, 1.874, -13.721], [-7.39, 1.609, -13.713], [-6.669, -1.231, -13.629], [-1.788, 6.125, -13.72], [-4.764, 6.55, -13.627], [-5.524, 3.807, -13.716], [-5.657, -4.048, -13.332], [-1.915, -1.102, -11.386], [-7.666, -4.455, -11.414], [-3.839, 2.231, -11.403], [-5.77, 5.554, -11.454], [-5.832, -1.108, -11.373], [-7.674, 2.17, -11.408], [-1.882, 5.6, -11.392], [-3.868, -0.008, -10.656], [-9.581, 3.318, -10.635], [-1.907, 3.359, -10.668], [-3.832, 6.667, -10.63], [-5.775, 3.328, -10.642], [-5.766, -3.319, -10.601], [-7.694, 0.008, -10.494], [-3.859, -0.003, -8.274], [-9.608, 3.328, -8.264], [-1.921, 3.336, -8.284], [-5.769, 3.341, -8.259], [-3.859, 6.654, -8.25], [-5.765, -3.342, -8.224], [-7.695, 0.003, -8.171], [-1.925, 1.11, -7.486], [-7.691, 4.431, -7.458], [-3.847, -2.218, -7.464], [-3.843, 4.437, -7.47], [-1.938, 7.777, -7.456], [-5.762, 1.12, -7.457], [-7.697, -2.231, -7.456], [-7.693, -2.221, -5.104], [-1.923, 7.773, -5.104], [-5.77, 1.11, -5.104], [-7.693, 4.442, -5.104], [-1.923, 1.11, -5.104], [-3.846, 4.442, -5.104], [-3.846, -2.221, -5.104], [-5.77, -1.11, -4.318], [-7.693, 2.221, -4.318], [-3.846, 2.221, -4.318], [-5.77, 5.552, -4.318], [-7.693, -4.442, -4.318], [-1.923, 5.552, -4.318], [-1.923, -1.11, -4.318], [-5.77, -1.11, -1.963], [-7.693, 2.221, -1.963], [-3.846, 2.221, -1.963], [-5.77, 5.552, -1.963], [-7.693, -4.442, -1.963], [-1.923, 5.552, -1.963], [-1.923, -1.11, -1.963], [-3.846, 0.0, -1.178], [-5.77, 3.331, -1.178], [-1.923, 3.331, -1.178], [-3.846, 6.662, -1.178], [-5.77, -3.331, -1.178], [-7.693, 0.0, -1.178], [-1.923, 9.993, -1.178], [-3.846, 0.0, 1.178], [-5.77, 3.331, 1.178], [-1.923, 3.331, 1.178], [-3.846, 6.662, 1.178], [-5.77, -3.331, 1.178], [-7.693, 0.0, 1.178], [-1.923, 9.993, 1.178], [-1.923, 1.11, 1.963], [-3.846, 4.442, 1.963], [-7.693, -2.221, 1.963], [-1.923, 7.773, 1.963], [-3.846, -2.221, 1.963], [-5.77, 1.11, 1.963], [-7.693, 4.442, 1.963], [-1.923, 1.11, 4.318], [-3.846, 4.442, 4.318], [-7.693, -2.221, 4.318], [-1.923, 7.773, 4.318], [-3.846, -2.221, 4.318], [-5.77, 1.11, 4.318], [-7.693, 4.442, 4.318], [-7.693, -4.442, 5.104], [-1.923, 5.552, 5.104], [-5.77, -1.11, 5.104], [-7.693, 2.221, 5.104], [-1.923, -1.11, 5.104], [-3.846, 2.221, 5.104], [-5.77, 5.552, 5.104], [-5.775, 5.535, 7.45], [-1.945, 5.534, 7.447], [-7.706, 2.23, 7.45], [-1.929, -1.094, 7.47], [-5.769, -1.134, 7.465], [-7.703, -4.46, 7.485], [-3.842, 2.206, 7.471], [-3.861, 6.672, 8.201], [-7.712, -0.003, 8.155], [-5.765, -3.365, 8.257], [-5.768, 3.313, 8.23], [-9.619, 3.315, 8.312], [-3.863, -0.009, 8.281], [-1.928, 3.328, 8.283], [-3.861, 6.663, 10.544], [-7.71, 0.015, 10.477], [-5.737, -3.413, 10.63], [-5.793, 3.309, 10.584], [-0.004, -0.045, 10.713], [-3.877, 0.007, 10.668], [-1.922, 3.329, 10.667], [-7.642, -2.186, 11.276], [-3.888, 4.459, 11.319], [-3.824, -2.221, 11.431], [-5.838, 1.096, 11.377], [-1.935, 7.684, 11.417], [-7.673, 4.356, 11.516], [-1.937, 1.1, 11.456], [-4.278, 8.512, 13.591], [-7.171, 3.738, 13.833], [-1.826, 6.98, 13.731], [-4.752, -2.881, 13.65], [-7.089, -1.877, 13.551], [-6.558, 0.636, 13.627], [-7.099, -4.235, 14.368], [-1.966, 1.322, 13.836], [-4.381, 5.052, 13.946], [-4.523, 2.328, 14.632], [-1.707, 4.075, 14.374], [-9.602, 2.868, 15.225], [-4.359, -0.405, 15.482], [-6.986, 6.035, 16.256], [-7.477, -0.926, 15.797], [-2.082, 1.92, 16.78], [-2.301, 10.094, 18.193], [-3.79, 3.882, 18.108], [-5.833, -1.515, 17.956], [-6.394, 3.271, 16.466], [-0.96, 4.351, 18.024], [-3.247, -0.356, 18.211], [-6.642, -4.145, 18.531], [-2.569, 6.04, 16.343], [-5.333, 1.443, 18.323], [-4.798, 6.683, 17.991], [-8.24, 1.224, 17.811], [-1.969, 0.82, 20.629], [-6.478, 4.045, 19.328], [-7.47, -0.781, 20.319], [-8.94, 2.355, 20.581], [-2.285, 3.88, 20.484], [-4.385, -1.794, 20.357], [-5.113, 1.631, 21.392], [-6.962, -3.94, 21.394], [-3.358, 6.895, 20.93], [-2.803, -1.108, 22.67], [-7.098, 3.747, 22.431], [-1.589, 5.281, 22.848], [-0.275, 0.163, 23.076], [-4.322, 4.332, 22.394], [-5.851, -1.193, 22.758], [-2.269, 2.469, 23.129], [-4.272, -3.547, 22.57], [-7.817, 1.042, 22.782]]}}, {"contact_face": "(111)", "contact_strains_percent": [3.5, 3.5], "area_angstrom2": 89.7, "formula": "Au42Bi17Si112", "electron_barrier_eV": 0.79, "hole_barrier_eV": 0.33, "interface_energy_J_per_m2": 0.57, "k_mesh": [4, 4, 1], "largest_force_eV_per_angstrom": 0.059, "relaxation_settled": true, "thickest_mixed_layer_angstrom": 0.0, "contact_atoms": 59, "contact_atoms_over_3.6_angstrom_from_the_semiconductors": 40, "structure_from_the_learned_potential": {"lattice_angstrom": [[-1.923, 9.993, 0.0], [-7.693, -6.662, 0.0], [2.381, 6.185, 39.816]], "species": ["Bi", "Bi", "Bi", "Au", "Au", "Au", "Bi", "Bi", "Bi", "Au", "Au", "Au", "Au", "Au", "Au", "Au", "Au", "Au", "Si", "Si", "Si", "Si", "Si", "Si", "Si", "Si", "Si", "Si", "Si", "Si", "Si", "Si", "Si", "Si", "Si", "Si", "Si", "Si", "Si", "Si", "Si", "Si", "Si", "Si", "Si", "Si", "Si", "Si", "Si", "Si", "Si", "Si", "Si", "Si", "Si", "Si", "Si", "Si", "Si", "Si", "Si", "Si", "Si", "Si", "Si", "Si", "Si", "Si", "Si", "Si", "Si", "Si", "Si", "Si", "Si", "Si", "Si", "Si", "Si", "Si", "Si", "Si", "Si", "Si", "Si", "Si", "Si", "Si", "Si", "Si", "Si", "Si", "Si", "Si", "Si", "Si", "Si", "Si", "Si", "Si", "Si", "Si", "Si", "Si", "Si", "Si", "Si", "Si", "Si", "Si", "Si", "Si", "Si", "Si", "Si", "Si", "Si", "Si", "Si", "Si", "Si", "Si", "Si", "Si", "Si", "Si", "Si", "Si", "Si", "Si", "Au", "Au", "Au", "Au", "Au", "Au", "Bi", "Au", "Bi", "Au", "Au", "Au", "Au", "Au", "Au", "Au", "Au", "Au", "Au", "Au", "Bi", "Bi", "Bi", "Bi", "Bi", "Bi", "Au", "Au", "Au", "Bi", "Bi", "Bi", "Au", "Au", "Au", "Au", "Au", "Au", "Au", "Au", "Au"], "cartesian_positions_angstrom": [[-6.369, 3.145, -16.317], [-3.672, -0.975, -16.147], [-1.243, 4.272, -16.341], [-6.673, 0.119, -16.07], [-0.585, 0.874, -15.954], [-4.278, 6.308, -16.056], [-5.719, -3.646, -15.359], [-1.846, 7.778, -15.338], [-3.768, 2.169, -14.012], [-2.935, 4.983, -13.805], [-1.776, -0.343, -13.796], [-6.89, 1.702, -13.738], [-8.352, -3.898, -13.827], [-5.816, 4.591, -13.771], [-5.295, -1.024, -13.764], [-4.891, 7.197, -13.349], [-8.645, 3.843, -13.36], [-8.022, -0.938, -13.465], [-7.638, 2.25, -11.452], [-1.975, -1.087, -11.464], [-1.924, 5.5, -11.491], [-7.682, -4.441, -11.495], [-5.761, 5.584, -11.46], [-5.777, -1.113, -11.406], [-3.843, 2.211, -11.323], [-3.818, 6.669, -10.655], [-1.929, 9.988, -10.666], [-7.711, 0.003, -10.642], [-5.777, -3.337, -10.64], [-5.751, 3.368, -10.594], [-3.868, -0.009, -10.566], [-1.9, 3.314, -10.6], [-9.607, 3.328, -8.274], [-3.83, 6.665, -8.266], [-7.7, 0.006, -8.261], [-5.769, -3.336, -8.271], [-5.762, 3.35, -8.235], [-3.849, -0.004, -8.221], [-1.907, 3.328, -8.239], [-1.919, 7.779, -7.463], [-3.842, -2.234, -7.468], [-5.774, 1.119, -7.464], [-7.682, -2.216, -7.464], [-7.694, 4.445, -7.462], [-1.913, 1.105, -7.462], [-3.833, 4.447, -7.462], [-7.693, -2.221, -5.104], [-1.923, 7.773, -5.104], [-5.77, 1.11, -5.104], [-7.693, 4.442, -5.104], [-1.923, 1.11, -5.104], [-3.846, 4.442, -5.104], [-3.846, -2.221, -5.104], [-5.77, -1.11, -4.318], [-7.693, 2.221, -4.318], [-3.846, 2.221, -4.318], [-5.77, 5.552, -4.318], [-7.693, -4.442, -4.318], [-1.923, 5.552, -4.318], [-1.923, -1.11, -4.318], [-5.77, -1.11, -1.963], [-7.693, 2.221, -1.963], [-3.846, 2.221, -1.963], [-5.77, 5.552, -1.963], [-7.693, -4.442, -1.963], [-1.923, 5.552, -1.963], [-1.923, -1.11, -1.963], [-3.846, 0.0, -1.178], [-5.77, 3.331, -1.178], [-1.923, 3.331, -1.178], [-3.846, 6.662, -1.178], [-5.77, -3.331, -1.178], [-7.693, 0.0, -1.178], [-1.923, 9.993, -1.178], [-3.846, 0.0, 1.178], [-5.77, 3.331, 1.178], [-1.923, 3.331, 1.178], [-3.846, 6.662, 1.178], [-5.77, -3.331, 1.178], [-7.693, 0.0, 1.178], [-1.923, 9.993, 1.178], [-1.923, 1.11, 1.963], [-3.846, 4.442, 1.963], [-7.693, -2.221, 1.963], [-1.923, 7.773, 1.963], [-3.846, -2.221, 1.963], [-5.77, 1.11, 1.963], [-7.693, 4.442, 1.963], [-1.923, 1.11, 4.318], [-3.846, 4.442, 4.318], [-7.693, -2.221, 4.318], [-1.923, 7.773, 4.318], [-3.846, -2.221, 4.318], [-5.77, 1.11, 4.318], [-7.693, 4.442, 4.318], [-7.693, -4.442, 5.104], [-1.923, 5.552, 5.104], [-5.77, -1.11, 5.104], [-7.693, 2.221, 5.104], [-1.923, -1.11, 5.104], [-3.846, 2.221, 5.104], [-5.77, 5.552, 5.104], [-5.772, -1.114, 7.46], [-1.936, -1.117, 7.476], [-7.693, -4.444, 7.475], [-5.76, 5.553, 7.458], [-1.941, 5.57, 7.462], [-3.834, 2.199, 7.459], [-7.71, 2.225, 7.465], [-5.761, -3.333, 8.249], [-3.862, 6.669, 8.302], [-3.855, -0.016, 8.284], [-1.924, 3.348, 8.237], [-7.696, 0.004, 8.22], [-5.763, 3.322, 8.198], [-9.64, 3.327, 8.298], [-5.772, -3.319, 10.609], [-3.864, 6.651, 10.695], [-3.89, -0.032, 10.667], [-1.921, 3.359, 10.596], [-7.706, 0.03, 10.562], [-1.972, 9.971, 10.688], [-5.74, 3.307, 10.54], [-7.668, 4.42, 11.266], [-3.891, -2.259, 11.563], [-1.987, 1.153, 11.417], [-7.688, -2.178, 11.392], [-3.849, 4.408, 11.439], [-5.811, 1.113, 11.449], [-1.923, 7.746, 11.472], [-5.193, 6.455, 13.724], [-4.709, -1.25, 13.712], [-3.708, 4.085, 13.81], [-2.741, 1.409, 13.7], [-1.568, 7.536, 13.799], [-7.61, -1.535, 13.702], [-7.766, -4.356, 14.009], [-6.037, 1.214, 13.833], [-6.902, 4.098, 13.868], [-1.966, -1.148, 14.566], [-3.321, 3.111, 16.431], [-9.479, 1.937, 16.438], [-5.572, -2.035, 16.454], [-2.671, 5.861, 15.871], [-8.127, 5.163, 16.531], [-4.093, 0.422, 15.941], [-5.331, 5.27, 16.416], [-1.298, 1.061, 16.471], [-7.585, -0.064, 16.057], [-8.323, -2.724, 16.333], [-6.2, 2.435, 16.807], [-4.685, 7.926, 17.271], [-5.27, 0.036, 18.727], [-2.927, 5.615, 19.104], [-8.319, -3.576, 19.073], [-7.133, -6.526, 18.835], [-3.462, 2.506, 19.238], [-8.227, 0.629, 18.825], [-5.052, -3.6, 18.803], [-7.333, -1.184, 20.957], [-5.994, 3.846, 20.035], [-2.337, -0.433, 20.147], [-4.594, -1.273, 21.997], [-3.636, 4.29, 21.925], [-7.379, -6.357, 22.01], [-4.625, 1.55, 21.682], [-2.422, 7.467, 21.561], [-5.83, -3.966, 21.564], [-7.459, 1.605, 21.697], [-3.127, -3.38, 20.915], [-1.82, 2.135, 21.722]]}, "structure_relaxed_in_r2scan": {"lattice_angstrom": [[-1.923, 9.993, 0.0], [-7.693, -6.662, 0.0], [2.304, 6.228, 39.795]], "species": ["Bi", "Bi", "Bi", "Au", "Au", "Au", "Bi", "Bi", "Bi", "Au", "Au", "Au", "Au", "Au", "Au", "Au", "Au", "Au", "Si", "Si", "Si", "Si", "Si", "Si", "Si", "Si", "Si", "Si", "Si", "Si", "Si", "Si", "Si", "Si", "Si", "Si", "Si", "Si", "Si", "Si", "Si", "Si", "Si", "Si", "Si", "Si", "Si", "Si", "Si", "Si", "Si", "Si", "Si", "Si", "Si", "Si", "Si", "Si", "Si", "Si", "Si", "Si", "Si", "Si", "Si", "Si", "Si", "Si", "Si", "Si", "Si", "Si", "Si", "Si", "Si", "Si", "Si", "Si", "Si", "Si", "Si", "Si", "Si", "Si", "Si", "Si", "Si", "Si", "Si", "Si", "Si", "Si", "Si", "Si", "Si", "Si", "Si", "Si", "Si", "Si", "Si", "Si", "Si", "Si", "Si", "Si", "Si", "Si", "Si", "Si", "Si", "Si", "Si", "Si", "Si", "Si", "Si", "Si", "Si", "Si", "Si", "Si", "Si", "Si", "Si", "Si", "Si", "Si", "Si", "Si", "Au", "Au", "Au", "Au", "Au", "Au", "Bi", "Au", "Bi", "Au", "Au", "Au", "Au", "Au", "Au", "Au", "Au", "Au", "Au", "Au", "Bi", "Bi", "Bi", "Bi", "Bi", "Bi", "Au", "Au", "Au", "Bi", "Bi", "Bi", "Au", "Au", "Au", "Au", "Au", "Au", "Au", "Au", "Au"], "cartesian_positions_angstrom": [[-6.22, 3.204, -16.356], [-3.666, -1.021, -16.173], [-1.139, 4.276, -16.363], [-6.554, 0.311, -16.132], [-0.711, 0.732, -15.909], [-4.196, 6.406, -16.101], [-5.729, -3.642, -15.201], [-1.838, 7.813, -15.301], [-3.689, 2.127, -14.001], [-3.064, 5.008, -13.76], [-1.807, -0.47, -13.729], [-6.947, 1.641, -13.706], [-8.31, -3.914, -13.807], [-5.808, 4.476, -13.716], [-5.438, -0.884, -13.777], [-5.155, 7.191, -13.437], [-8.617, 3.824, -13.341], [-8.142, -1.002, -13.447], [-7.659, 2.229, -11.414], [-1.975, -1.105, -11.412], [-1.958, 5.498, -11.456], [-7.705, -4.434, -11.464], [-5.781, 5.581, -11.439], [-5.776, -1.103, -11.397], [-3.853, 2.194, -11.304], [-3.843, 6.665, -10.634], [-1.94, 9.989, -10.656], [-7.725, -0.012, -10.626], [-5.793, -3.334, -10.654], [-5.766, 3.353, -10.594], [-3.866, -0.018, -10.549], [-1.922, 3.313, -10.587], [-9.604, 3.335, -8.263], [-3.84, 6.66, -8.254], [-7.702, -0.0, -8.246], [-5.772, -3.331, -8.276], [-5.766, 3.346, -8.233], [-3.852, -0.005, -8.208], [-1.914, 3.329, -8.233], [-1.923, 7.778, -7.468], [-3.849, -2.233, -7.464], [-5.778, 1.115, -7.46], [-7.685, -2.222, -7.462], [-7.692, 4.45, -7.465], [-1.914, 1.106, -7.461], [-3.837, 4.444, -7.457], [-7.693, -2.221, -5.104], [-1.923, 7.773, -5.104], [-5.77, 1.11, -5.104], [-7.693, 4.442, -5.104], [-1.923, 1.11, -5.104], [-3.846, 4.442, -5.104], [-3.846, -2.221, -5.104], [-5.77, -1.11, -4.318], [-7.693, 2.221, -4.318], [-3.846, 2.221, -4.318], [-5.77, 5.552, -4.318], [-7.693, -4.442, -4.318], [-1.923, 5.552, -4.318], [-1.923, -1.11, -4.318], [-5.77, -1.11, -1.963], [-7.693, 2.221, -1.963], [-3.846, 2.221, -1.963], [-5.77, 5.552, -1.963], [-7.693, -4.442, -1.963], [-1.923, 5.552, -1.963], [-1.923, -1.11, -1.963], [-3.846, 0.0, -1.178], [-5.77, 3.331, -1.178], [-1.923, 3.331, -1.178], [-3.846, 6.662, -1.178], [-5.77, -3.331, -1.178], [-7.693, 0.0, -1.178], [-1.923, 9.993, -1.178], [-3.846, 0.0, 1.178], [-5.77, 3.331, 1.178], [-1.923, 3.331, 1.178], [-3.846, 6.662, 1.178], [-5.77, -3.331, 1.178], [-7.693, 0.0, 1.178], [-1.923, 9.993, 1.178], [-1.923, 1.11, 1.963], [-3.846, 4.442, 1.963], [-7.693, -2.221, 1.963], [-1.923, 7.773, 1.963], [-3.846, -2.221, 1.963], [-5.77, 1.11, 1.963], [-7.693, 4.442, 1.963], [-1.923, 1.11, 4.318], [-3.846, 4.442, 4.318], [-7.693, -2.221, 4.318], [-1.923, 7.773, 4.318], [-3.846, -2.221, 4.318], [-5.77, 1.11, 4.318], [-7.693, 4.442, 4.318], [-7.693, -4.442, 5.104], [-1.923, 5.552, 5.104], [-5.77, -1.11, 5.104], [-7.693, 2.221, 5.104], [-1.923, -1.11, 5.104], [-3.846, 2.221, 5.104], [-5.77, 5.552, 5.104], [-5.765, -1.114, 7.452], [-1.925, -1.126, 7.477], [-7.685, -4.454, 7.464], [-5.756, 5.549, 7.465], [-1.932, 5.555, 7.459], [-3.827, 2.199, 7.46], [-7.704, 2.229, 7.46], [-5.76, -3.336, 8.239], [-3.846, 6.654, 8.3], [-3.846, -0.022, 8.272], [-1.906, 3.332, 8.229], [-7.692, 0.001, 8.202], [-5.751, 3.313, 8.205], [-9.632, 3.327, 8.29], [-5.765, -3.322, 10.6], [-3.842, 6.634, 10.694], [-3.886, -0.049, 10.659], [-1.915, 3.332, 10.584], [-7.708, 0.018, 10.54], [-1.981, 9.956, 10.682], [-5.724, 3.289, 10.552], [-7.679, 4.41, 11.205], [-3.866, -2.286, 11.525], [-1.994, 1.133, 11.412], [-7.685, -2.187, 11.35], [-3.827, 4.386, 11.432], [-5.812, 1.09, 11.42], [-1.907, 7.736, 11.456], [-5.355, 6.476, 13.721], [-4.662, -1.095, 13.606], [-3.786, 4.113, 13.788], [-2.796, 1.413, 13.686], [-1.588, 7.537, 13.784], [-7.512, -1.484, 13.643], [-7.876, -4.246, 14.032], [-6.115, 1.27, 13.804], [-7.031, 4.122, 13.841], [-2.009, -1.181, 14.568], [-3.28, 3.01, 16.373], [-9.534, 1.813, 16.446], [-5.625, -1.947, 16.472], [-2.574, 5.76, 15.782], [-8.005, 5.256, 16.477], [-4.087, 0.382, 15.972], [-5.199, 5.193, 16.317], [-1.259, 0.971, 16.456], [-7.614, -0.113, 16.051], [-8.298, -2.839, 16.485], [-6.2, 2.413, 16.609], [-4.779, 7.845, 17.235], [-5.242, 0.16, 18.712], [-2.989, 5.503, 18.962], [-8.222, -3.576, 19.291], [-7.123, -6.5, 18.699], [-3.438, 2.56, 19.287], [-8.296, 0.64, 18.824], [-5.053, -3.543, 18.808], [-7.34, -1.052, 20.979], [-5.988, 3.864, 20.023], [-2.313, -0.362, 20.108], [-4.522, -1.254, 21.971], [-3.788, 4.292, 22.117], [-7.35, -6.22, 21.983], [-4.674, 1.544, 21.814], [-2.37, 7.548, 21.332], [-5.715, -3.877, 21.565], [-7.465, 1.705, 21.734], [-3.026, -3.372, 20.818], [-1.935, 2.139, 21.794]]}}], "notes_on_the_results": {"notes": ["at hole barriers under 0.25 eV the Fermi level is inside r²SCAN's own valence band, whose holes may hold the barrier up", "in cell 3 the thin contact has sheared, changed its structure or lost its order, as most atoms in its middle have left its crystal's sites, and the interface energy includes what that gained"]}, "run_times": ["structure search with the learned potential PET-MAD, 3 runs (171 to 222 atoms): 825 to 1,142 s each on 16 vCPUs (AMD EPYC, Intel Xeon).", "r²SCAN relaxation in our DFT code, 3 runs (171 to 222 atoms): 278 to 704 s each on 16 vCPUs (AMD EPYC).", "r²SCAN single point in our DFT code (222 atoms): 1,192 s on 60 vCPUs (Intel Xeon).", "r²SCAN single point in our DFT code, 2 runs (171 to 175 atoms): 273 to 290 s each on 16 vCPUs (AMD EPYC)."]}